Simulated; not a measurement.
{"formula": "Ba3Sn2Ge2", "space_group": "Immm", "property": "optical response and colour of a metal", "method": {"name": "r²SCAN", "program": "dft", "known_error": "In our tests on 21 metals, its reflectance near 633 nm missed the measured one by 4 percentage points in the median, but by 19 to 28 in copper, TiN and AuAl₂, and in an earlier test by 38 in VN."}, "notes": ["The spectrum is that of independent particles, without local fields or spin–orbit coupling. The free electrons' damping isn't calculated, but taken as 0.1 eV. The transitions between bands are smeared by 0.1 eV, and their lifetimes, which would smooth peaks and dips, are left out.", "A reflectance is a flat surface's at normal incidence, and the colour is that of its mirror reflection in daylight. They and ε are means over polarisations. The film is free-standing and has that mean ε, and the sunlight is AM1.5G. The sphere is far smaller than the wavelength, and a value for a range is a mean over photon energy.", "The lowest plasmon is taken as the first energy at which ε₁ rises through zero with an ε₂ under 2, or under 5 if that zero is sharp. The strongest peak of energy loss can lie far higher. Over 8 eV ε₁ often grazes zero, so the plasmon can be many eV wide, and another zero could have counted. Its energy hasn't been tested against measurement."], "structure": {"cell": {"a": 4.564, "b": 5.213, "c": 20.342}, "sites": [["Ba", "2a", 0, 0, 0], ["Ba", "4j", 0.5, 0, 0.1788], ["Sn", "4j", 0.5, 0, 0.3609], ["Ge", "4i", 0, 0, 0.4371]], "relaxed_in": "r²SCAN", "starting_structure": "a calculated one from the Alexandria database"}, "values": {"unscreened_plasma_energy_of_free_electrons_eV": 2.8, "least_unscreened_plasma_energy_over_polarisations_eV": 1.44, "polarisation_of_plasmon_and_onset": "along a", "lowest_plasmon_eV": 10.57, "interband_onset_eV": null, "reflectance_percent": {"450 nm": 47, "550 nm": 40, "633 nm": 34, "650 nm": 34}, "permittivity_at_633_nm": {"ε1": 8.9, "ε2": 8.6}, "interband_ε2": {"0.5 eV": 27, "0.75 eV": 26, "1 eV": 11, "1.25 eV": 9.1, "1.5 eV": 7.4, "2 eV": 8.6, "3 eV": 11, "5 eV": 6.3}, "colour_CIELAB": {"L*": 69, "a*": -4, "b*": -8, "C*": 9}, "sunlight_absorbed_by_an_opaque_piece_percent": 57, "daylight_through_a_10_nm_film_percent": 32, "width_of_hyperbolic_range_eV": 0.09, "absorption_of_a_small_sphere_in_water_um2_per_um3": {"400 to 700 nm": 13, "700 to 1350 nm": 9.7}, "mean_interband_ε2_from_800_to_2500_nm": 16}, "ground_state": {"method": "r²SCAN", "program": "dft", "energy_above_hull_meV_per_atom": 71, "magnetic_order": "none"}, "notes_on_the_results": {"notes": ["The free electrons' plasma energy is 2.80 eV (4.2 along a, 2.0 along b and 1.4 along c). The plasmon is given for light polarised along a, where the crystal conducts best. That polarisation's ε₁ first rises through zero at 1.33 eV, but with an ε₂ of 7.9 that is too damped to count as a plasmon. The lowest zero that is sharp, or has little loss, is the plasmon at 10.57 eV.", "Up to 8 eV, the mean ε₂ of the transitions between bands has local peaks of 30 at 0.6 eV and 17 at 2.5 eV. For light polarised along a, the ε₂ of the transitions between bands is already over 1 at 0.3 eV, the lowest energy that is looked at, so no onset is given. A clear window, in which it stays under 1 just above the plasmon, is looked for only where the plasmon lies under 5 eV.", "At 633 nm, by axis, ε is 9.3 + 9.5i along a, 4.7 + 5.4i along b and 13 + 11i along c. Depending on the polarisation, it reflects 36% along a, 25% along b and 40% along c, a contrast of 14 points by the unrounded values.", "Between 0.5 and 5 eV, a small sphere of it in water absorbs with its most prominent peak at 1.18 eV, where its cross-section for each volume is 12 μm² per μm³ and ε is −4.4 + 7.4i for the polarisation that absorbs most. By 5 eV that cross-section has risen further, to 82. The sphere's plasmon needs ε₁ near −3.5 and a small ε₂.", "From 0.39 eV to 0.48 eV the crystal is hyperbolic: ε₁ is negative for one polarisation and positive for another, and in both larger in size than ε₂. The loss matters least at 0.44 eV, where ε is −61 + 47i along a, 2.5 + 31i along b and 25 + 23i along c. Its lower end is set by the positive ε₁, and just beyond it ε is 22 + 22i along c. Its upper end is set by the positive ε₁, and just beyond it ε is 26 + 26i along c."]}, "run_times": {"this_property": ["r²SCAN single point with independent-particle optics (7 atoms, 336 k-points, 84-point k-mesh for the optics, 124 bands, k·p interpolation between the k-points): 1.7 min on 4 vCPUs (AMD EPYC)."]}}